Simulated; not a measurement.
{"formula": "Sc3AsTe3", "space_group": "P6_3/m", "property": "lattice thermal conductivity", "of": {"temperature_K": 600}, "method": {"name": "the phonons' Boltzmann equation with three-phonon, four-phonon and isotope scattering but none by electrons, and wave-like tunnelling between branches, on forces from r²SCAN+rVV10", "program": "The DFT code, phono3py 4.13 and FourPhonon 1.3, with our own scripts for the force constants", "known_error": "In our test of r²SCAN near 300 K on 44 crystals that are bonded in three dimensions, it lay typically 13% above single crystals' measured values and 50% above polycrystals', and one in ten was off by a factor of 2. None of those was a metal or a magnet, or held hydrogen."}, "notes": ["The crystal is taken as perfectly ordered, and any mixing of its elements on one kind of site, as in a solid solution, would usually lower the conductivity, and greatly if their masses differ widely.", "The conductivity is a mean over directions, for the perfect lattice as it is at 0 K, whether or not that survives to this temperature.", "The force constants were fitted to the forces in 86 randomly displaced supercells, without the long-range forces of Born charges, which need a gap.", "The strongest bonds set the cubic forces' share, which says little of a loosely held atom.", "The carriers' medians are weighted by the heat that each mode carries, and that of the free path needn't be the product of the other two. These medians follow whichever modes still carry the heat, so more scattering can raise them.", "The carriers' speed along a direction is only its part that way, and the figures that name no direction are of the mean.", "Branches are counted from the lowest at each wavevector.", "The phonons' mesh has 425 wavevectors, and a listed mode's share of the heat is that of all its equivalent wavevectors together. The modes nearest Γ also stand for the longer waves that the mesh misses, so their shares, and those of the lowest frequencies, depend on the mesh.", "Tunnelling between branches is in the conductivity, and is left out of the shares of the heat and of the medians.", "The heat capacity and the diffusivity too are the vibrations' alone.", "The supercells' electrons are smeared by 0.2 eV, which weakens any anomaly that comes from the Fermi surface.", "Wavevectors q are in the reciprocal axes of the conventional cell.", "The values leave out spin–orbit coupling."], "caution": "Some of these results are doubtful; see the notes after them.", "structure": {"cell": {"a": 11.156, "c": 3.929}, "sites": [["Sc", "6h", 0.4946, 0.1482, 0.25], ["As", "2c", "1/3", "2/3", 0.25], ["Te", "6h", 0.3532, 0.311, 0.25]], "relaxed_in": "r²SCAN+rVV10", "starting_structure": "a calculated one from the Open Quantum Materials Database"}, "values": {"conductivity_W_per_m_K": 1.4, "conductivity_by_axis_W_per_m_K": {"a": 0.9, "b": 0.9, "c": 2.3}, "isotopically_pure_conductivity_W_per_m_K": 1.4, "conductivity_in_100_nm_grains_W_per_m_K": 1.1, "conductivity_by_axis_within_one_100_nm_grain_W_per_m_K": {"a": 0.67, "b": 0.67, "c": 1.9}, "frequency_below_which_heat_is_carried_in_100_nm_grains_cm-1": {"50%": 47, "90%": 115}, "percent_of_heat_by_the_lowest_three_branches_in_100_nm_grains": 62, "lattice_thermal_diffusivity_mm2_per_s": 1.0, "isochoric_heat_capacity_MJ_per_m3_K": 1.35, "heat_carriers": {"median_free_path_nm": 19, "median_speed_km_per_s": 2.0, "median_lifetime_ps": 9.6, "percent_of_heat_capacity_that_carries_half_the_heat": 1.0}, "heat_carriers_along_the_best_direction": {"median_speed_km_per_s": 1.5, "median_lifetime_ps": 5.7, "percent_of_heat_capacity_that_carries_half_the_heat": 1.6}, "heat_carriers_along_the_worst_direction": {"median_speed_km_per_s": 1.5, "median_lifetime_ps": 13, "percent_of_heat_capacity_that_carries_half_the_heat": 0.26}, "frequency_below_which_heat_is_carried_cm-1": {"50%": 36, "90%": 101}, "percent_of_heat_by_frequency_cm-1": {"0 to 20": 13, "20 to 40": 39, "40 to 60": 18, "60 to 80": 11, "80 to 100": 8, "100 to 120": 3, "120 to 140": 1, "140 to 160": 1, "160 to 180": 1, "over 180": 4}, "percent_of_heat_by_branch": {"1": 23, "2": 23, "3": 24, "4": 4, "5": 4, "6": 2, "7 to 42": 20}, "modes_that_carry_the_most_heat": [{"branch": 3, "at": "q = (1/5, 0, 1/17)", "equivalent_wavevectors": 12, "frequency_cm-1": 34, "speed_km_per_s": 3.7, "lifetime_ps": 13, "percent_of_heat": 6.2}, {"branch": 3, "at": "q = (1/5, 0, 0)", "equivalent_wavevectors": 6, "frequency_cm-1": 26, "speed_km_per_s": 3.5, "lifetime_ps": 20, "percent_of_heat": 5.6}, {"branch": 2, "at": "q = (1/5, 0, 1/17)", "equivalent_wavevectors": 12, "frequency_cm-1": 21, "speed_km_per_s": 2.4, "lifetime_ps": 26, "percent_of_heat": 5.4}, {"branch": 1, "at": "q = (1/5, 0, 1/17)", "equivalent_wavevectors": 12, "frequency_cm-1": 19, "speed_km_per_s": 2.1, "lifetime_ps": 25, "percent_of_heat": 3.8}, {"branch": 3, "at": "q = (0, 0, 1/17)", "equivalent_wavevectors": 2, "frequency_cm-1": 23, "speed_km_per_s": 4.5, "lifetime_ps": 32, "percent_of_heat": 3.5}, {"branch": 2, "at": "q = (1/5, 0, 0)", "equivalent_wavevectors": 6, "frequency_cm-1": 16, "speed_km_per_s": 2.3, "lifetime_ps": 27, "percent_of_heat": 3.2}, {"branch": 1, "at": "q = (1/5, 0, 0)", "equivalent_wavevectors": 6, "frequency_cm-1": 14, "speed_km_per_s": 1.8, "lifetime_ps": 43, "percent_of_heat": 3.1}, {"branch": 2, "at": "q = (1/5, 0, 2/17)", "equivalent_wavevectors": 12, "frequency_cm-1": 29, "speed_km_per_s": 2.2, "lifetime_ps": 15, "percent_of_heat": 2.0}], "heat_capacity_weighted_anharmonic_linewidth_percent_of_frequency": 3.5, "cubic_forces_at_classical_thermal_displacements_percent_of_harmonic": 27, "four_phonon_percent_of_heat_carrying_phonons_scattering": 6, "tunnelling_percent_of_conductivity": 11}, "ground_state": {"method": "r²SCAN+rVV10", "program": "dft", "energy_above_hull_meV_per_atom": 80, "magnetic_order": "none"}, "notes_on_the_results": {"notes": ["In r²SCAN+rVV10 the crystal has no gap, or one of under 0.1 eV. Heat that electrons carry, which is most of a good metal's, is left out, and so is their scattering of phonons. In our test, InAs, InSb and black phosphorus, whose calculated gaps are under 0.1 eV, came within 13% of their measured conductivities. Cu, TiC and θ-TaN came within 15% of the lattice's part in published calculations that have that scattering, but W was 4 times as high. Al was about 2 to 3.5 times as high as published even without it. TiN, HfN, TaC and NbC, which were checked for their high values, were 4 to 9 times as high as published lattice parts.", "The conductivity would be 7% higher without four-phonon scattering, and 1% lower in the relaxation-time approximation.", "Our own correction for the longest sound waves, which phono3py's mesh samples poorly, gives 12% of the conductivity.", "The grains' walls are taken to scatter every phonon. The conductivity in grains includes 0.15 W/(m K) of tunnelling, which was calculated again with the walls' scattering added to the modes' widths. The values by axis within one grain include tunnelling.", "Tunnelling isn't calculated again for the mean values without four-phonon scattering and with one isotope of each element, but is held at 0.14 W/(m K).", "By the fitted force constants, the lowest optical mode at Γ is 58 cm⁻¹, moving the atoms mostly perpendicular to c, with 84% of its kinetic energy on Te and 16% on Sc; and the lowest mode of the waves that double the cell, at M, is 24 cm⁻¹, moving the atoms mostly perpendicular to c, with 65% of its kinetic energy on Te, 23% on Sc and 12% on As. Under 40 cm⁻¹ the fit can be off by tens of cm⁻¹, and can hide a weak instability. A mode can be low because its atoms are heavy, so these shares needn't show which atom is held most loosely.", "A separate calculation of its harmonic spectrum, by frozen waves, found no imaginary mode at its own wavevectors.", "The remaining notes are on the crystal's structure and ground state.", "The ground state's bands, in r²SCAN+rVV10, touch or overlap only slightly, and that functional can close a real gap."]}, "run_times": {"this_property": ["Drawing of randomly displaced supercells: 1 s on 4 vCPUs (AMD EPYC).", "r²SCAN+rVV10 single point, 90 runs: from 18 s (42 atoms, 12 k-points) to 2.0 min (70 atoms, 3×3×3 k-mesh) on 16 vCPUs (AMD EPYC), summing to 76 min.", "phono3py and FourPhonon, phonon Boltzmann transport with three-phonon scattering and randomly sampled four-phonon processes, after a fit of force constants to given forces (14 atoms, 425 three-phonon q-points): 2.2 min on 16 vCPUs (AMD EPYC).", "Together these used 21 vCPU-hours."]}}